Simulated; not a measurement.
{"formula": "K2LiLuBi2", "space_group": "Ibam", "property": "Bader charges", "method": {"name": "r²SCAN+rVV10, with Bader's analysis of the density", "program": "our DFT code", "known_error": "In our tests on over 100 crystals, our DFT code's and VASP's mean charges of an element differed by 0.01 e in the median, and by about 0.3 e at most, in perchlorates, where our DFT code's match a calculation with all the electrons."}, "notes": ["A Bader charge is not an oxidation state: in a salt it's usually smaller, and in an alloy it also counts how the atoms share the space.", "Our own script averages the atoms' charges, and gives any maximum of the density on a bond between two like atoms of a non-metal or metalloid to those atoms.", "The values leave out spin–orbit coupling.", "The remaining notes are on the crystal's structure and ground state.", "Without spin–orbit coupling, the gap in r²SCAN+rVV10 of a compound of Pb, Bi or Po can be far wider than the real one, as it is in PbTe and Bi₂Te₃.", "With spin–orbit coupling a gap in r²SCAN+rVV10 is usually too narrow, so it needn't be nearer the real one than the gap without."], "structure": {"cell": {"a": 7.133, "b": 16.26, "c": 7.211}, "sites": [["K", "8j", 0.2218, 0.1761, 0], ["Li", "4a", 0, 0, 0.25], ["Lu", "4b", 0.5, 0, 0.25], ["Bi", "8j", 0.2463, 0.3986, 0]], "relaxed_in": "r²SCAN+rVV10", "starting_structure": "a guess, made by putting other elements into another crystal's structure, and relaxing or resizing it with learned potentials"}, "values": {"mean_charges_e": {"K": 0.75, "Li": 0.87, "Lu": 1.5, "Bi": -1.94}, "mean_basin_volumes_Å3": {"K": 25.4, "Li": 4.5, "Lu": 19.8, "Bi": 67.0}}, "ground_state": {"method": "r²SCAN+rVV10", "program": "our DFT code", "energy_above_hull_meV_per_atom": 9, "magnetic_order": "none"}, "notes_on_the_results": {"notes": ["The remaining notes are on the crystal's structure and ground state.", "The crystal lies 9 meV per atom above another structure of this formula, one from our own calculations in space group P-4m2."]}, "run_times": {"this_property": ["Our DFT code, r²SCAN+rVV10 single point with Bader charges (12 atoms, 120 k-points): 54 s on 4 vCPUs (Intel Xeon)."]}}